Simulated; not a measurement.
{"formula": "ZnSc2VO6", "space_group": "P1", "property": "dielectric response", "method": {"name": "r²SCAN+U (U = 1 eV on V) finite displacements for the vibrations and the Born charges, by forces and Berry phases, and HSE06 perturbation theory for the electronic permittivity, at 0 K, in its magnetic order", "program": "dft", "known_error": "In our tests of this method on magnetic insulators in which HSE06 gave a value, most of them with a U, the electronic permittivity was typically 5% from the measured one (12 crystals, whose mean errors reached 10%), and the static one typically 7% (15, many measured at room temperature, whose mean errors reached 21%)."}, "notes": ["Perturbation theory here doesn't take r²SCAN with spin, so the electronic permittivity is HSE06's, on the same structure.", "The indices and the reflectance, at normal incidence, hold well below the gap and above the vibrations, and the polarisability is by Clausius and Mossotti's relation. A single permittivity is a mean over directions, and the single index and the reflectance follow from the mean electronic permittivity. The principal indices are listed lowest first, and the birefringence is their spread.", "Tensors have x along a and y in the plane of a and b, and a Born tensor is that of the atom at its site's listed position, with a row for each direction of the field. An element's sites are numbered in the structure's order.", "The listed frequencies are harmonic, at Γ and transverse, with each degenerate set given once. Stability away from Γ wasn't calculated.", "The static permittivity is for a cell that keeps its shape, so it leaves out any part from a piezoelectric strain.", "The remaining notes are on the crystal's structure and ground state.", "r²SCAN+U can choose the wrong magnetic order, or give one to a crystal that really has none.", "A U can give moments to a compound with one d electron that really has none, as it does the metal SrVO₃, and VO₂, whose ions really pair."], "caution": "Some of these results are doubtful; see the notes after them.", "structure": {"cell": {"a": 5.155, "b": 5.199, "c": 5.548, "alpha": 91.34, "beta": 117.37, "gamma": 119.05}, "sites": [["Zn", "1a", 0, 0, 0], ["Sc", "1a", 0.4538, 0.2141, 0.6668], ["Sc", "1a", 0.467, 0.7329, 0.1753], ["V", "1a", 0.0479, 0.5213, 0.5556], ["O", "1a", 0.2429, 0.7928, 0.3738], ["O", "1a", 0.2501, 0.9145, 0.8585], ["O", "1a", 0.5307, 0.6151, 0.8437], ["O", "1a", 0.6171, 0.4392, 0.3787], ["O", "1a", 0.9596, 0.3259, 0.8484], ["O", "1a", 0.9642, 0.1485, 0.358]], "relaxed_in": "r²SCAN+U (U = 1 eV on V)", "starting_structure": "a calculated one from the Alexandria database"}, "values": {"static_permittivity": 21.7, "electronic_permittivity": 4.54, "ionic_permittivity": 17.2, "refractive_index": 2.13, "principal_refractive_indices": [2.082, 2.123, 2.187], "birefringence": 0.105, "reflectance_below_the_gap": 0.13, "electronic_polarisability_Å3_per_formula_unit": 14.1, "static_permittivity_tensor": [[20.9, -1.3, 2.2], [-1.3, 19.7, -1.2], [2.2, -1.2, 24.4]], "electronic_permittivity_tensor": [[4.76, 0.06, 0.05], [0.06, 4.52, 0.01], [0.05, 0.01, 4.34]], "born_charges_e": [{"site": "Zn", "mean": 2.49, "tensor": [[2.59, 0.27, -0.04], [-0.24, 2.45, -0.03], [-0.06, -0.02, 2.43]]}, {"site": "Sc1", "mean": 3.89, "tensor": [[4.38, -0.09, 0], [0.03, 4.39, 0.11], [0.15, 0.13, 2.9]]}, {"site": "Sc2", "mean": 4.16, "tensor": [[4.09, -0.19, 0.03], [0.45, 3.75, -0.01], [-0.09, -0.02, 4.65]]}, {"site": "V", "mean": 4.69, "tensor": [[5.42, 0.1, 0.38], [0.21, 4.49, -0.07], [0.44, -0.01, 4.16]]}, {"site": "O1", "mean": -2.62, "tensor": [[-2.62, -0.39, 0.91], [-0.55, -2.95, 0.62], [1.06, 0.56, -2.3]]}, {"site": "O2", "mean": -2.41, "tensor": [[-2.01, 0.17, 0.43], [0.21, -2.79, 0.15], [0.41, 0.17, -2.44]]}, {"site": "O3", "mean": -2.6, "tensor": [[-3.06, 0.36, -0.17], [0.36, -2.19, -0.46], [-0.22, -0.47, -2.55]]}, {"site": "O4", "mean": -2.61, "tensor": [[-3.63, -0.05, -1.1], [-0.23, -2.06, 0.3], [-1.22, 0.4, -2.13]]}, {"site": "O5", "mean": -2.44, "tensor": [[-2.56, -0.58, -0.37], [-0.55, -2.41, 0.26], [-0.37, 0.32, -2.36]]}, {"site": "O6", "mean": -2.55, "tensor": [[-2.6, 0.39, -0.08], [0.31, -2.69, -0.86], [-0.11, -1.04, -2.37]]}], "infrared_active_frequencies_cm-1": [111, 164, 193, 221, 233, 248, 265, 270, 286, 310, 334, 351, 361, 381, 393, 415, 420, 434, 446, 461, 496, 525, 551, 569, 584, 631, 705], "permittivity_that_each_adds": [2.47, 1.58, 0.39, 0.25, 0.52, 0.1, 1.77, 0.49, 1.32, 0.54, 1.9, 0.06, 0.8, 0.59, 0.58, 0.8, 0.88, 0.37, 0.48, 0.27, 0.13, 0.36, 0.17, 0.11, 0.06, 0.07, 0.1], "other_optical_frequencies_cm-1": [], "highest_polar_longitudinal_frequency_cm-1": 821}, "ground_state": {"method": "r²SCAN+U", "program": "dft", "energy_above_hull_meV_per_atom": 45, "magnetic_order": "ferromagnetic"}, "notes_on_the_results": {"notes": ["Of the 17.2 that the ions add to the mean permittivity, 2.47 comes from the vibration at 111 cm⁻¹ (kinetic energy 69% Zn and 19% O), 1.90 from that at 334 cm⁻¹ (85% O) and 1.77 from that at 265 cm⁻¹ (52% Sc and 41% O). The polar vibrations' mean frequency, weighted by what each adds and taken over inverse squares, is 210 cm⁻¹.", "The lowest optical vibration's kinetic energy is 69% Zn and 19% O, and the highest one's 94% O.", "Where the gap without exact exchange is narrow or closed, as it is here, HSE06's electronic permittivity can be far off.", "For comparison, the crystal was relaxed again and calculated wholly in PBEsol, with a U of 2.4 eV on V. Its volume there is 1.1% smaller. Its gap on the k-mesh is then 1.22 eV. That gives a mean electronic permittivity of 5.64 and a static one of 23.3, with the lowest vibration at 112 cm⁻¹. That relaxation, and any run in PBEsol with phonons or Berry phases, count in this record's times, but not in its values."]}, "run_times": {"this_property": ["r²SCAN+U finite-difference Γ-point phonons with their ground state (10 atoms, 6×6×6 k-mesh, spin-polarised): 15 min on 16 vCPUs (Intel Xeon).", "r²SCAN+U single point with Berry-phase polarisation, 61 runs (10 atoms, 7×7×7 k-mesh, spin-polarised): 15 to 64 s each on 16 vCPUs, summing to 30 min.", "HSE06 single point (10 atoms, 80 k-points, spin-polarised): 2.0 min on 16 vCPUs (AMD EPYC).", "HSE06 DFPT permittivity and Born charges with their ground state (10 atoms, 80 k-points, further k-points of its own for the field's response, spin-polarised): 4.8 min on 16 vCPUs (AMD EPYC).", "PBEsol+U single point, 4 runs (10 atoms, spin-polarised): from 7 s (48 k-points, light settings) to 26 s (100 k-points) on 4 vCPUs, summing to 54 s.", "PBEsol+U search for the lowest filling of the orbitals, 2 runs (10 atoms, 3×3×3 k-mesh, spin-polarised, light settings): 6 to 49 s each on 4 vCPUs.", "PBEsol+U relaxation, 2 runs (10 atoms, spin-polarised): 22 s (100 k-points, 9 steps) and 39 s (392 k-points, 2 steps) on 16 vCPUs (Intel Xeon).", "PBEsol+U single point with band energies, 3 runs (10 atoms, 392 k-points, spin-polarised): from 13 s (bands at 15 k-points) to 30 s (bands at 30 k-points) on 16 vCPUs, summing to 64 s.", "PBEsol+U DFPT Γ-point phonons, permittivity and Born charges with their ground state (10 atoms, 6×6×6 k-mesh, further k-points of its own for the field's response, spin-polarised): 3.7 min on 16 vCPUs (Intel Xeon).", "Together these used 16 vCPU-hours."]}}